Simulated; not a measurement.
{"formula": "C12H15ClO3S", "space_group": "C2", "property": "Bader charges", "method": {"name": "r²SCAN+rVV10, with Bader's analysis of the density", "program": "our DFT code", "known_error": "In our tests on over 100 crystals, our DFT code's and VASP's mean charges of an element differed by 0.01 e in the median, and by about 0.3 e at most, in perchlorates, where our DFT code's match a calculation with all the electrons."}, "notes": ["Sites are numbered by element in the order of the structure's list, and are given only where an element's atoms differ by 0.05 e or more.", "A Bader charge is not an oxidation state: in a salt it's usually smaller, and in an alloy it also counts how the atoms share the space.", "Our own script averages the atoms' charges, and gives any maximum of the density on a bond between two like atoms of a non-metal or metalloid to those atoms.", "The remaining notes are on the crystal's structure and ground state.", "In a crystal of molecules, the gap in r²SCAN+rVV10 was typically 35 to 45% narrower than by G₀W₀ in our tests."], "structure": {"cell": {"a": 14.906, "b": 9.482, "c": 8.71, "beta": 93.88}, "sites": [["C", "4c", -0.0053, 0, 0.2331], ["C", "4c", 0.0125, 0.2523, 0.7454], ["C", "4c", 0.0479, 0.127, 0.8086], ["C", "4c", 0.0641, 0.2514, 0.354], ["C", "4c", 0.0708, 0.9968, 0.3348], ["C", "4c", 0.1054, 0.1238, 0.3926], ["C", "4c", 0.1288, 0.1311, 0.92], ["C", "4c", 0.1299, 0.6896, 0.1123], ["C", "4c", 0.1406, 0.5321, 0.0725], ["C", "4c", 0.148, 0.6645, 0.8574], ["C", "4c", 0.213, 0.5959, 0.6125], ["C", "4c", 0.2123, 0.705, 0.7379], ["H", "4c", 0.033, 0.9027, 0.8153], ["H", "4c", 0.047, 0.3511, 0.773], ["H", "4c", 0.0602, 0.7148, 0.1345], ["H", "4c", 0.0765, 0.4753, 0.0723], ["H", "4c", 0.0776, 0.6592, 0.8084], ["H", "4c", 0.0914, 0.3476, 0.4049], ["H", "4c", 0.1025, 0.8974, 0.3686], ["H", "4c", 0.1091, 0.1682, 1.0319], ["H", "4c", 0.1589, 0.0272, 0.9381], ["H", "4c", 0.1743, 0.7244, 0.2094], ["H", "4c", 0.1788, 0.2053, 0.8821], ["H", "4c", 0.1902, 0.4779, 0.1491], ["H", "4c", 0.1944, 0.8085, 0.6897], ["H", "4c", 0.2225, 0.4882, 0.6542], ["H", "4c", 0.2209, 0.2113, 0.2029], ["O", "4c", 0.1553, 0.7627, 0.9786], ["O", "4c", 0.1729, 0.5328, 0.9221], ["O", "4c", 0.2148, 0.2756, 0.5796], ["S", "4c", 0.2015, 0.1264, 0.5278], ["Cl", "4c", 0.1073, 0.5994, 0.4997]], "relaxed_in": "r²SCAN+rVV10", "starting_structure": "a measured one from the Crystallography Open Database"}, "values": {"mean_charges_e": {"C": 0.13, "H": 0.06, "O": -1.18, "S": 1.35, "Cl": -0.28}, "charges_of_unlike_sites_e": {"C1": -0.03, "C2": -0.04, "C3": -0.01, "C4": -0.03, "C5": -0.03, "C6": -0.23, "C7": -0.03, "C8": 0.47, "C9": 0.48, "C10": 1.04, "C11": -0.03, "C12": 0.03, "H1": 0.05, "H2": 0.06, "H3": 0.01, "H4": 0.02, "H5": 0.01, "H6": 0.11, "H7": 0.07, "H8": 0.03, "H9": 0.05, "H10": 0.08, "H11": 0.05, "H12": 0.05, "H13": 0.06, "H14": 0.17, "H15": 0.07, "O1": -1.11, "O2": -1.1, "O3": -1.34}, "mean_basin_volumes_Å3": {"C": 9.4, "H": 6.6, "O": 15.6, "S": 16.8, "Cl": 29.4}}, "ground_state": {"method": "r²SCAN+rVV10", "program": "our DFT code", "energy_above_hull_meV_per_atom": 225, "magnetic_order": "none"}, "notes_on_the_results": {"notes": ["The remaining notes are on the crystal's structure and ground state.", "Its volume ends 5% smaller than in the measured structure from which it began. The calculation leaves out thermal and zero-point expansion."]}, "run_times": {"this_property": ["Our DFT code, r²SCAN+rVV10 single point with Bader charges (64 atoms, 72 k-points): 46 s on 16 vCPUs (Intel Xeon)."]}}